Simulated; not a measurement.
{"formula": "TiAl3", "space_group": "I4/mmm", "property": "dilute substitutional solute", "of": {"solute": "Mg"}, "method": {"name": "r²SCAN supercell, relaxed in a fixed cell and corrected for its strain", "program": "dft", "known_error": "In pure non-magnetic metals, plain r²SCAN missed 22 measured heats of solution by 0.13 eV on average and up to 0.5, 32 changes of volume by 0.6 Å³ and up to 3.8, with transition metals' the worst, and 18 bindings with a vacancy by 0.07 eV and up to 0.2, and all three heats at saturation were 0.3 to 0.7 eV too high; no compound was checked."}, "notes": ["One atom of Mg took the place of one of Ti or Al in a supercell of 64 atoms that repeats every 10.8 Å, and the atoms were relaxed in the fixed cell. Each of three unlike sites was calculated.", "No site between the atoms was calculated. Each relaxation kept its starting symmetry, so a lower form with less would have been missed. Zero-point motion and the entropy of vibrations are left out.", "An element's sites are numbered in the order in which the structure lists them."], "caution": "The crystal's structure or ground state is in some doubt; see the notes after the results.", "values": {"replaces": "Ti", "heat_of_solution_from_its_element_eV": 0.44, "chemical_potential_of_the_replaced_atom_for_that_heat_from_its_element_eV": -1.72, "heat_of_solution_at_saturation_eV": 0.55, "change_of_volume_Å3_per_solute_atom": 5.9, "strongest_binding_with_a_neighbouring_vacancy_that_is_not_rare_at_that_chemical_potential_eV": -0.13, "that_vacancy_is_of": "Ti"}, "structure": {"cell": {"a": 3.824, "c": 8.562}, "sites": [["Ti", "2a", 0, 0, 0], ["Al", "2b", 0, 0, 0.5], ["Al", "4d", 0, 0.5, 0.25]], "relaxed_in": "r²SCAN", "starting_structure": "a calculated one from the Materials Project"}, "ground_state": {"method": "r²SCAN", "program": "dft", "energy_above_hull_meV_per_atom": 9, "magnetic_order": "none"}, "notes_on_the_results": {"notes": ["Its heat of solution on Ti is 0.44 eV, counted from hcp Mg (space group P6_3/mmc). That is for the growth of the host that favours the solute most, with a chemical potential, counted from the element at 0 K, of −1.72 eV for Ti, in equilibrium with elemental Al. It would be 0.77 eV on Al1 and 0.91 eV on Al2, in the growth that favours each. So those differences aren't site preferences. In a growth in which the host is poorest in Ti, the Mg prefers the site of Ti to that of Al1 by 0.64 eV. In a growth in which the host is poorest in Al, the Mg prefers the site of Al1 to that of Ti by 0.61 eV. At saturation the heat on Ti is 0.55 eV, with chemical potentials, counted from the elements at 0 K, of −0.01 eV for Mg and −1.63 eV for Ti, in equilibrium with solid Mg₃Al₂ from OQMD and solid Mg₃Ti₂Al₁₈ from the Materials Project. That heat depends on how stable solid Mg₃Al₂ really is, for which only a predicted structure was used. The higher that is, the less dissolves.", "Relaxing moves the nearest atoms: 12 Al by 0.06 Å outwards on average. By the cell's stress and the host's bulk modulus, each atom of Mg would swell the crystal by 5.9 Å³, or 37% of a mean atom's volume. No moment was put on the solute.", "Its binding energy with a vacancy of Ti at 3.82 Å is −0.13 eV, so they repel. There the Mg, which is on Ti, moves 0.01 Å away from the empty site. With other neighbours it is 0.88 eV for Al1 at 2.70 Å and 0.45 eV for Al2 at 2.87 Å. Each is counted from the solute and the vacancy in cells of their own, with every cell corrected for its strain. A lone vacancy takes 0.90 eV on Ti, 2.56 eV on Al1 and 2.82 eV on Al2, in the growth for which the heat of solution is given. A kind that takes over 0.3 eV more than the cheapest is rare, and its binding doesn't count.", "The remaining notes are on the crystal's structure and ground state.", "The crystal lies 9 meV per atom above another structure of this formula, in space group I4/mmm too but with its atoms arranged differently."]}, "run_times": {"this_property": ["Choice of a supercell: 3 s on 16 vCPUs (AMD EPYC).", "r²SCAN single point, 8 runs: from 6 s (4 atoms, 2,304 k-points) to 3.2 min (63 atoms, 144 k-points) on 4 vCPUs, summing to 9.9 min.", "r²SCAN single point, 13 runs: from 20 s (64 atoms, 16 k-points, spin-polarised) to 2.0 min (63 atoms, 144 k-points) on 16 vCPUs (AMD EPYC), summing to 12 min.", "r²SCAN relaxation in a fixed cell, 16 runs (16 k-points): from 16 s (64 atoms, 4 steps) to 35 s (63 atoms, 5 steps) on 16 vCPUs, summing to 6.0 min.", "r²SCAN relaxation in a fixed cell, 3 runs (16 k-points): from 59 s (64 atoms, 4 steps) to 1.7 min (63 atoms, spin-polarised, 2 steps) on 4 vCPUs (Intel Xeon), summing to 3.8 min.", "Together these used 5.6 vCPU-hours.", "Its runs, timed or not, include those on the perfect crystal, but not any shared ones behind its elements' energies and its competing phases."]}}